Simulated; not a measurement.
{"formula": "LaAlO3", "space_group": "R-3c", "property": "a dopant's or impurity's charge states, levels and formation energy", "of": {"defect": "Ge on Al's site"}, "series": ["Guests on Al's site in LaAlO3 (R-3c)", "Ge on Al's site in different crystals"], "results": {"r²SCAN": {"method": {"name": "r²SCAN supercell at one k-point, searched from several starting structures in PBEsol, corrected for its size, and set against HSE06's band edges", "program": "VASP 6.6.1 for the supercells and the alignment of the band edges, and our DFT code for the host's permittivities, gap in HSE06 and competing phases, with our own scripts for the search, the relaxations and the size correction", "known_error": "As it's run here, 16 levels of single donors were 0.12 eV from measured ones on average, or 39% of their mean depth. It gave no value for 4 more, which may be the harder ones. The tests of the method as it's run here weren't blind: the calculation, and our rules for which values count, were refined after results on those cases had been seen, though nothing was fitted to them. With earlier builds and no larger supercell, a blind test missed our pass mark on 20 donors, whose depths were 0.15 eV from measured ones on average (75% of the mean depth). Formation energies were checked only for 8 interstitial 3d metals in Si, and were 0.43 eV (16%) from measured ones on average, and mostly too low.", "formation_energies": "They are VASP's, all lowered by 0.12 eV, which is our DFT code's difference from it on single points at a charge of +1, each with its own elements. That is because VASP's PAW files here are lighter. At a charge of 0 the shifted energy still lies about 0.13 eV below our DFT code's."}, "values": {"host_band_gap_in_HSE06_eV": 5.32, "stable_charges": [1, 0], "further_charges_may_be_stable": true, "transition_levels": [{"charges": "+1/0", "above_valence_band_eV": null, "below_conduction_band_eV": null}], "formation_energy_with_fermi_level_at_valence_band_top_eV": {"+1": 1.33, "0": null, "-1": 12.18}, "formation_energy_with_fermi_level_in_mid_gap_eV": 3.99, "growth_for_these_energies": {"chemical_potentials_from_elements_at_0_K_eV": {"Ge": 0.0, "Al": 0.0}}, "unpaired_electrons": {"+1": 0, "0": 1}}, "bader_charges": {"method": "Bader's partition of r²SCAN's density in our DFT code, on VASP's structures and spins, in units of e. They are usually much smaller than formal charges.", "by_the_cell's_charge": {"+1": {"guest": 2.57, "atom_that_it_replaces": 2.6, "nearest_neighbours": [{"element": "O", "count": 6, "mean_charge": -1.47, "in_the_perfect_crystal": -1.58}]}}}, "second_code": {"method": "Our DFT code repeated the stable states in r²SCAN as single points on VASP's structures and spins, with its own PAW files and its own energies of the elements. It then searched each for a lower electronic state, with the spin free and the atoms held. The structures, the band edges, any change in a larger supercell and any hydrogen-like estimate are taken from the first calculation, so those aren't checked. For a localised carrier only the closed shell at its structure was repeated, since its energy is taken from that.", "formation_energy_from_the_elements_in_mid_gap": {"VASP_eV": 4.11, "dft_eV": 3.99, "difference_as_percent": -3.0}, "search_by_charge": {"+1": "It found no state more than 0.05 eV lower."}}}, "HSE06": {"method": {"name": "HSE06 supercell at one k-point, with the atoms relaxed from where r²SCAN left them after a search in PBEsol, and corrected for its size", "program": "Our DFT code, after the semilocal runs in VASP 6.6.1, with our own scripts for the search, the relaxations and the size correction", "known_error": "As it's run here, 19 levels of single donors were 0.10 eV from measured ones on average, or 32% of their mean depth. It gave no value for 1 more, which may be the harder ones. The tests of the method as it's run here weren't blind: the calculation, and our rules for which values count, were refined after results on those cases had been seen, though nothing was fitted to them. With an earlier build of VASP, no larger supercell and the atoms held, a blind test missed our pass mark on 20 donors, whose depths were 0.13 eV from measured ones on average (59% of the mean depth)."}, "values": {"host_band_gap_eV": 5.48, "stable_charges": [1, -1], "further_charges_may_be_stable": true, "transition_levels": [{"charges": "+1/-1", "above_valence_band_eV": 5.42, "below_conduction_band_eV": 0.05}]}}, "DD-RSH-CAM": {"method": {"name": "DD-RSH-CAM supercell at one k-point, with the atoms relaxed from where r²SCAN left them after a search in PBEsol, and corrected for its size", "program": "Our DFT code, after the semilocal runs in VASP 6.6.1, with our own scripts for the search, the relaxations and the size correction", "known_error": "As it's run here, 20 levels of single donors were 0.15 eV from measured ones on average, or 50% of their mean depth, and mostly too deep. The tests of the method as it's run here weren't blind: the calculation, and our rules for which values count, were refined after results on those cases had been seen, though nothing was fitted to them. With an earlier build of VASP, no larger supercell and the atoms held, a blind test missed our pass mark on 17 donors, whose depths were 0.19 eV from measured ones on average (79% of the mean depth)."}, "values": {"host_band_gap_eV": 6.42, "stable_charges": [1, -1], "further_charges_may_be_stable": true, "transition_levels": [{"charges": "+1/-1", "above_valence_band_eV": 6.27, "below_conduction_band_eV": 0.15}]}}}, "agreement": "The functionals r²SCAN, HSE06 and DD-RSH-CAM agree that this defect can turn positive (a donor level), but not on whether it can also turn negative (an acceptor level): in r²SCAN it is stable at a charge of +1 and 0; in HSE06 and DD-RSH-CAM at +1 and −1. A level counts here however deep it is, and needn't dope the crystal. Further charges may be stable in each. The one level that can be compared is (+1/−1): HSE06 and DD-RSH-CAM put it 99% and 98% of the way up their gaps, and differ by 1% of the gap. Levels that aren't settled in r²SCAN are left out of this comparison, and may differ more. These results aren't independent: the hybrids start from r²SCAN's structures and spins, or from each other's, and try no other charge, and r²SCAN takes HSE06's band edges.", "formation_energy_from_the_elements_in_mid_gap": {"about": "The guest comes from its element at 0 K, and any atom that it replaces returns to its own, so no compound limits their chemical potentials. The Fermi level is in the middle of HSE06's gap, and each method has its own lowest charge there. The elements have r²SCAN's structures and magnetic orders in each method, but for weak moments and moves worth under 0.05 eV, and any change that r²SCAN found in a larger supercell is added in each. Unless it's noted otherwise, the r²SCAN and rev-vdW-DF2 values are VASP's, shifted by our DFT code's difference from it on single points in r²SCAN. The HSE06 value comes from the same code and supercells as its levels, with no dispersion forces. The rev-vdW-DF2 value comes from single points in VASP on r²SCAN's structures and spins, at each charge within 0.5 eV of the lowest in r²SCAN. HSE06's and rev-vdW-DF2's formation energies haven't been checked against measurements.", "r²SCAN": {"program": "VASP, shifted towards our DFT code", "charge": 1, "energy_eV": 3.99}, "HSE06": {"program": "our DFT code", "charge": 1, "energy_eV": 3.92, "by_charge_with_fermi_level_at_valence_band_top_eV": {"+1": 1.18, "−1": 12.03}}, "rev-vdW-DF2": {"program": "VASP, shifted towards our DFT code", "charge": 1, "energy_eV": 4.09}, "agreement": {"on_the_sign": "they agree", "spread_eV": 0.17, "spread_as_percent_of_the_mean_size": 4}}, "explaining_quantities": {"about": "These are for the first supercell, and the charges that came out stable, except those whose energy is only an estimate. Each functional relaxes from the last one's structure, and stops once it's predicted to gain under 8 meV more (16 in r²SCAN, after its first step), so distances may be a few hundredths of an Å off its own minimum, or still the last one's. One k-point can split bonds that should be equal, by as much as 6% for a soft centre in a narrow gap, and so a splitting of that size doesn't show a real distortion. A guest's move off its site may be false too. Orbitals are Kohn–Sham ones at the supercell's one k-point, which misses the band edges, and count from that functional's own valence-band top with no correction for the cell's charge, so they aren't transition levels. The nearest atoms needn't all be bonded.", "host_band_edges_on_r²SCAN's_structure_with_the_mean_potentials_aligned": {"r²SCAN": {"valence_band_top_eV": 0.0, "conduction_band_bottom_eV": 4.39}, "HSE06": {"valence_band_top_eV": -0.78, "conduction_band_bottom_eV": 4.54}}, "host_static_permittivity_in_r²SCAN_principal_values": [26.1, 26.1, 29.2], "r²SCAN": {"moments_and_shares": "within VASP's atomic spheres", "nearest_atoms_of_the_replaced_atom_Å": {"O": [1.9, 1.9, 1.9, 1.9, 1.9, 1.9]}, "by_charge": {"+1": {"nearest_atoms_Å": {"O": [1.89, 1.89, 1.89, 1.89, 1.89, 1.89]}, "guest_off_its_site_Å": 0.0, "largest_move_of_a_host_atom_Å": 0.05, "the_cell's_moment_μB": 0, "highest_filled_orbital": {"eV": -0.11, "percent_on_the_guest": 0}, "lowest_empty_orbital": {"eV": 4.72, "percent_on_the_guest": 0}}, "0": {"is_settled": false, "nearest_atoms_Å": {"O": [2.0, 2.0, 2.01, 2.01, 2.01, 2.01]}, "guest_off_its_site_Å": 0.01, "largest_move_of_a_host_atom_Å": 0.14, "percent_of_the_trapped_carrier_on_the_guest": 41}}}, "HSE06": {"moments_and_shares": "Hirshfeld's and Voronoi's, in our DFT code", "nearest_atoms_of_the_replaced_atom_Å": {"O": [1.9, 1.9, 1.91, 1.91, 1.91, 1.91]}, "by_charge": {"+1": {"nearest_atoms_Å": {"O": [1.88, 1.88, 1.88, 1.88, 1.88, 1.89]}, "guest_off_its_site_Å": 0.0, "largest_move_of_a_host_atom_Å": 0.05, "the_cell's_moment_μB": 0, "highest_filled_orbital": {"eV": -0.11, "percent_on_the_guest": 0}, "lowest_empty_orbital": {"eV": 5.9, "percent_on_the_guest": 0}}, "-1": {"nearest_atoms_Å": {"O": [2.1, 2.11, 2.12, 2.14, 2.14, 2.15]}, "guest_off_its_site_Å": 0.0, "largest_move_of_a_host_atom_Å": 0.3, "the_cell's_moment_μB": 0, "highest_filled_orbital": {"eV": 3.75, "percent_on_the_guest": 36}, "lowest_empty_orbital": {"eV": 6.06, "percent_on_the_guest": 0}}}}, "DD-RSH-CAM": {"moments_and_shares": "Hirshfeld's and Voronoi's, in our DFT code", "nearest_atoms_of_the_replaced_atom_Å": {"O": [1.9, 1.9, 1.9, 1.9, 1.91, 1.91]}, "by_charge": {"+1": {"nearest_atoms_Å": {"O": [1.88, 1.88, 1.88, 1.88, 1.88, 1.88]}, "guest_off_its_site_Å": 0.0, "largest_move_of_a_host_atom_Å": 0.05, "the_cell's_moment_μB": 0, "highest_filled_orbital": {"eV": -0.12, "percent_on_the_guest": 0}, "lowest_empty_orbital": {"eV": 6.92, "percent_on_the_guest": 0}}, "-1": {"nearest_atoms_Å": {"O": [2.1, 2.11, 2.12, 2.15, 2.15, 2.16]}, "guest_off_its_site_Å": 0.01, "largest_move_of_a_host_atom_Å": 0.31, "the_cell's_moment_μB": 0, "highest_filled_orbital": {"eV": 4.05, "percent_on_the_guest": 37}, "lowest_empty_orbital": {"eV": 7.1, "percent_on_the_guest": 0}}}}}, "structure": {"host": {"relaxed_in": "r²SCAN", "relaxed_by": "our DFT code", "cell": {"a": 5.369, "c": 13.111}, "sites": [["La", "6a", 0, 0, 0.25], ["Al", "6b", 0, 0, 0], ["O", "18e", 0.47, 0, 0.25]], "starting_structure": "a measured one from the Crystallography Open Database"}, "defect_in_r²SCAN": {"supercell_vectors_Å": [[-5.369, 3.1, 8.74], [-5.369, -3.1, -8.74], [0.0, -6.199, 8.74]], "the_16_nearest_atoms_from_the_guest_by_charge_Å": {"+1": [["O", 1.42, 0.61, -1.08], ["O", -1.42, -0.6, 1.09], ["O", -1.24, 0.93, -1.08], ["O", 1.24, -0.92, 1.09], ["O", -0.19, -1.54, -1.08], ["O", 0.19, 1.54, 1.08], ["La", 0.0, 0.0, -3.3], ["La", 0.0, 0.0, 3.32], ["La", -2.72, -1.56, -1.11], ["La", 0.0, -3.14, 1.11], ["La", 2.72, -1.58, -1.1], ["La", 0.02, 3.15, -1.09], ["La", -2.72, 1.58, 1.11], ["La", 2.73, 1.57, 1.11], ["Al", -2.69, 1.56, -2.19], ["Al", 0.0, -3.11, -2.19]], "0, not settled": [["O", -1.29, 1.02, -1.14], ["O", 1.53, 0.58, -1.16], ["O", 0.26, 1.64, 1.13], ["O", -0.26, -1.64, -1.13], ["O", 1.29, -1.02, 1.15], ["O", -1.53, -0.6, 1.17], ["La", 0.0, -0.01, -3.28], ["La", 0.0, 0.01, 3.29], ["La", -0.01, -3.11, 1.12], ["La", 0.01, 3.13, -1.1], ["La", -2.71, 1.57, 1.1], ["La", 2.72, 1.56, 1.1], ["La", -2.72, -1.57, -1.09], ["La", 2.71, -1.58, -1.09], ["Al", -2.71, 1.56, -2.2], ["Al", 0.01, 3.13, 2.21]]}}}, "notes": {"on all the methods": ["Charges from +1 to −1 were calculated, in a supercell of 80 atoms whose images lie 10.7 Å apart. There, at one mean-value k-point, away from Γ, VASP relaxed 26 defect structures with PBEsol, and then, with r²SCAN, the best at each charge that the defect held. A relaxation stops, often at its first step in the second functional, once it is predicted to gain under 4 meV more in the first or 8 meV in the second (16 after its first step), and that gain is counted. One that runs out of steps may have up to 50 meV left. The size correction (after Kumagai and Oba) uses a static permittivity of 26 to 29 by axis. Of the structures in PBEsol, 16 began from random distortions, at charges of +1 and −1, and seven of these came to no usable end. Where PBEsol left other forms near the best there, the lowest few were relaxed in r²SCAN too. That stage found no clearly lower state that is counted.", "With r²SCAN, VASP also ran the states that are stable or nearly so in a larger supercell, of 200 atoms whose images lie 14.2 Å apart, but not every run there finished and came to rest. So they all keep the first cell's energies.", "Much of the conduction-band bottom lies on La, whose 4f levels r²SCAN misplaces, so the defect's levels are less sure than usual.", "Only the nearest neighbours are listed, so longer bonds may be left out.", "Every value leaves out spin–orbit coupling, which in r²SCAN hardly changes the host's gap.", "The host was relaxed with its symmetry kept. On a coarser k-mesh that both codes took, VASP's gap with the supercell's PAW files differs from our DFT code's in HSE06 by +0.005 eV (+0.1%), and in DD-RSH-CAM by +0.012 eV (+0.2%).", "DD-RSH-CAM's share of exact exchange comes from the electronic permittivity in r²SCAN, and wasn't made self-consistent. Fitted to the screening in the random-phase approximation on r²SCAN's bands, its inverse range is 1.53 Å⁻¹.", "The search can still miss a lower structure. In 91 settled defects of a random sample, twelve further random starting structures at each charge that they held lowered the least energy at some Fermi level by over 0.1 eV in 11, in r²SCAN's first supercell. The median of those falls was 0.4 eV (17% of the gap), and the largest 1.9 eV. Counting unstable charges too, 27 of 424 states fell by over 0.1 eV. This record's values include no such further random structures.", "To scale any error here, 0.1 eV is 1.9% of this crystal's gap in HSE06. The tests and other runs of ours that the methods' notes cite mostly used earlier builds of the programs."], "on r²SCAN": ["Aligned by the mean electrostatic potential, HSE06's valence-band top lies 0.78 eV below r²SCAN's, and its conduction-band bottom 0.14 eV above r²SCAN's, whose gap is 4.39 eV with the supercell's settings. Unless it is said below, a deep level stays put while those edges move, so its depth changes by that edge's shift.", "It isn't known whether the defect can turn negative.", "At a charge of +1, it has 6 O at 1.89 Å, where Al had 6 O at 1.90 Å. At a charge of 0 the defect has the localised electron. 41% of its orbital is on one Ge, with 47% in all on six O nearby. The Ge's 6 bonds to O, of 1.89 Å, lengthen by 0.12 Å.", "The following capture's numbers are only for information, and aren't settled, since the energy of one of its two charges isn't. At a charge of 0 the defect can capture a hole from the valence-band top, which frees 5.08 eV. The atoms then move, by 2.0 amu^½ Å in mass-weighted distance, and give 1.63 eV to phonons, so the emission peaks at 3.45 eV. Of that relaxation, 0.38 eV is the correction for the cell's size, mostly for the ions' polarisation beyond it. The motion and its forces are only those within the cell. By the forces that set off that motion, the phonons' mean energy is 81 meV, and so the Huang–Rhys factor is 20. That makes the band 0.86 eV wide at half its height in the cold, and 0.90 eV at 300 K. The two states' parabolas cross 1.8 eV up, which is the classical barrier to capture without light. Any error in HSE06's gap passes into these energies.", "At a charge of 0 the electron is loosely trapped. In our tests such ones came out up to 1.1 eV deeper than in HSE06, so that charge's energy and levels aren't settled.", "These numbers aren't settled, and are only for information. With the Fermi level at the valence-band top, the formation energy came out at 6.41 eV at a charge of 0. A localised carrier's energy is from an orbital of the distorted cell without it, and moves with its band edge from r²SCAN to HSE06. Counted from the valence-band top, the runs put the level (+1/0) at 5.08 eV.", "HSE06 often makes so wide a gap too narrow, by a few tenths of an eV or, in the widest, by over 2 eV, so levels may lie further from one edge or both than is given, and one just inside the true gap may be missed. The edges' error also passes into the formation energies of charged states, and of those with a shallow or localised carrier.", "The formation energies count from the elements at 0 K, and not from a real growth, since a compound that limits that is held out so that predictions can be checked on it. So they don't tell how readily the defect forms, and may be below zero."], "on HSE06": ["Our DFT code then relaxed the perfect cell and four of the defect's structures in HSE06, on the same lattice. The perfect cell's atoms moved by up to 0.03 Å, which gained 0.03 eV, and the defect's structures were given the same moves beforehand. The valence-band top and the gap of 5.48 eV are HSE06's by our DFT code for the crystal's own cell, whose atoms were relaxed likewise, but on a k-mesh and with its symmetry kept. That widened the gap by 0.16 eV.", "At each structure's end our DFT code searched for a lower electronic state, with the net spin free. The atoms were held in that search, so it can miss a state that is lower only once they have moved. For the states that count it found none more than 0.03 eV lower.", "As the Fermi level rises through the gap, the defect's charge goes from +1 to −1. (+1/−1) lies 5.42 eV above the valence-band top and 0.05 eV below the conduction-band bottom. It takes more than one electron at once, but there the charge 0 lies 0.04 eV higher by a hydrogen-like estimate, so near that a negative U isn't shown.", "Counting from the valence-band top, the study from r²SCAN's energies, in HSE06's gap of 5.32 eV on r²SCAN's structure, has (+1/0) at 5.08 eV. That study's energy at a charge of 0 isn't plain r²SCAN's, whose self-interaction tends to spread a carrier. The trapped electron's energy is taken from its orbital, as calculated in the same structure without that carrier. Not all of that study's levels are settled.", "At a charge of +1, it has 6 O at 1.88 Å, where Al had 6 O at 1.91 Å. At a charge of −1, it has 6 O at 2.10 to 2.15 Å, where Al had 6 O at 1.91 Å.", "The defect's own relaxation in HSE06 gained 0.02 eV at +1, 0.02 eV at 0 and 0.02 eV at −1.", "No starting structure put a second electron into the first one's distortion, so a state with two may lie lower than any here, which would deepen its level or add one.", "A charge of 0 came out stable in r²SCAN, and here its energy is only an estimate, so the level that skips it may be false.", "The level (+1/−1) lies so near the conduction-band bottom that the charge −1 may not be stable. HSE06 often makes so wide a gap too narrow, by a few tenths of an eV or, in the widest, by over 2 eV, so levels may lie further from one edge or both than is given, and one just inside the true gap may be missed."], "on DD-RSH-CAM": ["Our DFT code then relaxed the perfect cell and four of the defect's structures in DD-RSH-CAM, on the same lattice. The perfect cell's atoms moved by up to 0.02 Å, which gained 0.02 eV, and the defect's structures were given the same moves beforehand. The valence-band top and the gap of 6.42 eV are DD-RSH-CAM's by our DFT code for the crystal's own cell, whose atoms were relaxed likewise, but on a k-mesh and with its symmetry kept. That widened the gap by 0.10 eV. DD-RSH-CAM's share of exact exchange falls from 100% at short range to 23% at long range, which is the inverse of the crystal's electronic permittivity, and is half way between at 0.3 Å.", "At each structure's end our DFT code searched for a lower electronic state, with the net spin free. The atoms were held in that search, so it can miss a state that is lower only once they have moved. For the states that count it found none more than 0.03 eV lower.", "As the Fermi level rises through the gap, the defect's charge goes from +1 to −1. (+1/−1) lies 6.27 eV above the valence-band top and 0.15 eV below the conduction-band bottom. It takes more than one electron at once (negative U), and there the charge 0 lies 0.14 eV higher by a hydrogen-like estimate.", "Counting from the valence-band top, the study from r²SCAN's energies, in HSE06's gap of 5.3 eV, has (+1/0) at 5.08 eV. That puts (+1/0) 0.24 eV below HSE06's conduction-band bottom. That study's energy at a charge of 0 isn't plain r²SCAN's, whose self-interaction tends to spread a carrier. The trapped electron's energy is taken from its orbital, as calculated in the same structure without that carrier. Not all of that study's levels are settled.", "At a charge of +1, it has 6 O at 1.88 Å, where Al had 6 O at 1.90 Å. At a charge of −1, it has 6 O at 2.10 to 2.16 Å, where Al had 6 O at 1.90 Å.", "The defect's own relaxation in DD-RSH-CAM gained 0.03 eV at +1, 0.02 eV at 0 and 0.02 eV at −1.", "No starting structure put a second electron into the first one's distortion, so a state with two may lie lower than any here, which would deepen its level or add one.", "A charge of 0 came out stable in r²SCAN, and here its energy is only an estimate, so the level that skips it may be false.", "In our tests on oxides of Zn, Cd or main-group metals, DD-RSH-CAM's gap was usually wider than the measured one, in nine of them by 0.7 eV on average. So this gap may be too wide, and levels may lie nearer one edge or both than is given."]}, "run_times": ["HSE06 single point, with a search for lower states, in our DFT code (80 atoms): 240 s on 8 vCPUs (AMD EPYC).", "HSE06 relaxation, with a search for lower states, in our DFT code, 5 runs (80 atoms): 300 to 1,345 s each on 8 vCPUs (AMD EPYC, Intel Xeon).", "HSE06 band edges of the host in our DFT code (10 atoms): 9 s on 16 vCPUs (AMD EPYC).", "HSE06 relaxation of the host's own cell in our DFT code (10 atoms): 35 s on 8 vCPUs (Intel Xeon).", "HSE06 band edges of the host in our DFT code (10 atoms): 36 s on 8 vCPUs (Intel Xeon).", "DD-RSH-CAM single point, with a search for lower states, in our DFT code (80 atoms): 349 s on 8 vCPUs (AMD EPYC).", "DD-RSH-CAM relaxation, with a search for lower states, in our DFT code, 5 runs (80 atoms): 354 to 2,196 s each on 8 vCPUs (AMD EPYC, Intel Xeon).", "DD-RSH-CAM band edges of the host in our DFT code (10 atoms): 19 s on 16 vCPUs (AMD EPYC).", "DD-RSH-CAM relaxation of the host's own cell in our DFT code (10 atoms): 54 s on 8 vCPUs (Intel Xeon).", "DD-RSH-CAM band edges of the host in our DFT code (10 atoms): 38 s on 8 vCPUs (AMD EPYC).", "HSE06 single point of a reference in our DFT code, 2 runs (1 to 2 atoms): 11 to 20 s each on 8 vCPUs (AMD EPYC).", "r²SCAN single point, with a search for lower states, in our DFT code, 3 runs (80 atoms): 42 to 109 s each on 8 vCPUs (AMD EPYC, Intel Xeon).", "r²SCAN single point of a reference in our DFT code, 2 runs (1 to 2 atoms): 3 to 4 s each on 8 vCPUs (AMD EPYC)."]}